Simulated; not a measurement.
{"formula": "MoSn2", "space_group": "P6_222", "property": "orbital make-up of the electronic states", "method": {"name": "r²SCAN, with Löwdin's projections of the states", "program": "our DFT code", "known_error": "In our tests on 61 crystals, our DFT code and VASP agreed within 0.05 eV on a centre and 1 point on a share nine times in ten, but another choice of orbitals often changes a share by 10 to 60% of itself, and typically moves a centre by 0.1 eV, or by 0.3 for an early metal's d and 0.7 for a metal's p."}, "notes": ["Our DFT code projects the states on free atoms' orbitals, made orthogonal by Löwdin's method, and our own script averages over energy, so counts and shares are approximate.", "A shell's centre is the mean energy of the middle 80% of its filled states, over all its element's atoms, and its marks are the means around their 10% and 90% points. Its count includes its share of the bonds, so a formally empty shell has one too.", "Energies are from the Fermi level, and states are counted down to −17 eV. A shell may have gaps between its marks, so its centre is a mean and needn't be a level. Weight in a distant band can pull a mark far out, and the centre too.", "Densities of states are of both spins, and are converged to about 5%, except beside narrow peaks and in dips. Those at the Fermi level are averaged over about 0.1 eV, so beside a steep edge they take in its tail.", "The rest of the states lies in shells that aren't named, such as most elements' outer s, or in no orbital, as between the atoms. Most metals' empty p shells aren't projected on, so their neighbours' counts and shares take in part of that weight.", "These states are calculated without spin–orbit coupling, which would split Sn 5p.", "The remaining notes are on the crystal's structure and ground state.", "r²SCAN puts grey tin, the reference for Sn, about 0.1 eV per atom too far below white tin, the metal (against the real difference in Mehl et al., arXiv:2010.07168). So a metal's formation energy can be about 0.1 eV too high for each Sn atom, as our fit to measured intermetallics also finds, with a wide scatter. That changes its energy above the hull only where elemental Sn is a competing phase."], "structure": {"cell": {"a": 5.513, "c": 14.241}, "sites": [["Mo", "3a", 0, 0, 0], ["Mo", "3c", 0.5, 0, 0], ["Sn", "6f", 0.5, 0, 0.3968], ["Sn", "6j", 0.1673, 0.3346, 0.5]], "relaxed_in": "r²SCAN", "starting_structure": "a calculated one from the Materials Project"}, "values": {"filled_shells": {"Mo 4d": {"electrons_per_atom": 5.5, "centre_eV": -2.26, "lower_mark_eV": -5.3, "upper_mark_eV": -0.5}, "Sn 5s": {"electrons_per_atom": 1.4, "centre_eV": -7.29, "lower_mark_eV": -10.0, "upper_mark_eV": -3.0}, "Sn 5p": {"electrons_per_atom": 2.5, "centre_eV": -3.21, "lower_mark_eV": -8.0, "upper_mark_eV": -0.7}}, "states_at_the_fermi_level_per_eV_per_atom": 0.4, "mean_states_per_eV_per_atom_in_ranges_from_the_fermi_level": {"−1.5 to 0 eV": 0.65, "−0.3 to 0 eV": 0.44, "0 to 0.3 eV": 0.35, "0 to 1.5 eV": 0.5}, "shares_at_the_fermi_level_percent": {"Mo 4d": 62, "Sn 5p": 30, "Sn 5s": 3, "the rest": 5}, "states_at_the_fermi_level_per_eV_per_atom_of_its_element": {"Mo 4d": 0.74, "Sn 5s": 0.02, "Sn 5p": 0.18}}, "ground_state": {"method": "r²SCAN", "program": "our DFT code", "energy_above_hull_meV_per_atom": 61, "magnetic_order": "none"}, "notes_on_the_results": {"notes": ["Within 1.5 eV of the Fermi level the density of states, per eV and atom and averaged over about 0.1 eV, is highest (1.03) at the upper end of that range. Within 1.5 eV of the Fermi level it is lowest (0.23) at +0.35 eV."]}, "run_times": {"this_property": ["Our DFT code, r²SCAN single point with density of states (18 atoms, 192 k-points, 980-point k-mesh for the density of states): 46 s on 16 vCPUs (AMD EPYC)."]}}